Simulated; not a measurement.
{"formula": "Tl3GdBr6", "space_group": "C2", "property": "relaxed structure and formation energy", "method": {"name": "r²SCAN+rVV10", "program": "our DFT code"}, "notes": ["A learned potential took the relaxation's first steps, and DFT finished it. No distortion of lower symmetry was looked for, except any that an order of spins or orbitals brings, so the crystal may be unstable against one.", "The values with spin–orbit coupling rest on a further run, with no atom moved and the spins started along c. All the others leave it out. In our tests on six compounds, our DFT code and VASP differed by 0.01 eV per atom on average in the coupling's effect on the formation energy.", "The hull is built from a list of measured and predicted phases of these elements, in the same method. Most of those were relaxed by a learned potential and then loosely by DFT, which in a few left the potential's cell as it was.", "Without spin–orbit coupling, which lowers free atoms of Tl, Pb, Bi and Po, the cohesive energy is too high.", "A label such as Tl1 counts that element's sites, in the structure's order.", "Without spin–orbit coupling, the gap in r²SCAN+rVV10 of a halide of Tl or Pb is typically about 10% too narrow.", "With spin–orbit coupling a gap in r²SCAN+rVV10 is usually too narrow, so it needn't be nearer the real one than the gap without.", "r²SCAN+rVV10 can choose the wrong magnetic order, or give one to a crystal that really has none."], "caution": "Some of these results are doubtful; see the notes after them.", "structure": {"cell": {"a": 8.029, "b": 13.914, "c": 7.384, "beta": 112.96}, "sites": [["Tl", "2a", 0, 0, 0], ["Tl", "2a", 0, 0.3323, 0], ["Tl", "2b", 0, 0.8444, 0.5], ["Gd", "2a", 0, 0.662, 0], ["Br", "4c", 0.2058, 0.6631, 0.7629], ["Br", "4c", 0.2334, 0.8066, 0.2372], ["Br", "4c", 0.2297, 0.52, 0.2436]], "relaxed_in": "r²SCAN+rVV10", "before_relaxation": {"source": "a calculated one, made by putting other elements into a structure from the Materials Project or the Crystallography Open Database and relaxing it with the learned potential PET-OMat", "space_group": "C2", "cell": {"a": 8.25, "b": 14.064, "c": 7.999, "beta": 110.83}, "sites": [["Tl", "2a", 0, 0, 0], ["Tl", "2a", 0, 0.3325, 0], ["Tl", "2b", 0, 0.8332, 0.5], ["Gd", "2a", 0, 0.6604, 0], ["Br", "4c", 0.2025, 0.666, 0.7752], ["Br", "4c", 0.2148, 0.8063, 0.2179], ["Br", "4c", 0.2221, 0.5172, 0.2149]]}}, "values": {"formation_energy_eV_per_atom": -1.381, "energy_above_hull_meV_per_atom": 73, "cohesive_energy_eV_per_atom": 3.4, "band_gap_eV": 2.88, "gap_is_direct": false, "least_direct_gap_eV": 2.94, "density_g_per_cm3": 5.46, "volume_Å3_per_atom": 37.98, "magnetic_order": "ferromagnetic", "kind_of_order_is_decided_in_this_method": false, "net_moment_μB_per_formula_unit": 7.0, "formation_energy_with_spin_orbit_eV_per_atom": -1.328, "band_gap_with_spin_orbit_eV": 2.67, "dimensions_of_bonding": 3, "is_polar": true, "nearest_neighbours_Å": {"Gd–Br": 2.82, "Tl–Br": 3.22}, "neighbours": {"Tl1 and Tl2": "6 Br at 3.25 to 3.36 Å [TlBr₆ octahedron, angles 73 to 98°]", "Tl3": "6 Br (4 at 3.22 and 2 at 3.33 Å) [TlBr₆ octahedron, angles 77 to 100°]", "Gd": "6 Br (2 at 2.82 and 4 at 2.84 Å) [GdBr₆ octahedron]", "Br1, Br2 and Br3": "1 Gd at 2.82 to 2.84 Å and 3 Tl at 3.22 to 3.36 Å"}, "lowest_mixture_of_other_formulas": [{"formula": "Tl2GdBr5", "space_group": "Pnma", "share_of_atoms": 0.8, "formation_energy_eV_per_atom": -1.578, "structure_is_by_analogy": true}, {"formula": "TlBr", "space_group": "Pm-3m", "share_of_atoms": 0.2, "formation_energy_eV_per_atom": -0.954, "structure_is_from": "the Materials Project"}], "energy_above_that_mixture_meV_per_atom": 73}, "notes_on_the_results": {"notes": ["Through their 6 Br, Tl1 and Tl2 each share edges with 5 Tl and 3 Gd, and corners with 2 Tl (Tl–Br–Tl 164 to 165°). Through its 6 Br, Tl3 shares edges with 4 Tl and 2 Gd, and corners with 4 Tl (Tl–Br–Tl 164 to 165°) and 2 Gd. Through its 6 Br, Gd shares edges with 8 Tl, and corners with 2 Tl.", "The formation energy is relative to hcp Tl, ferromagnetic hcp Gd and solid Br₂.", "Another structure of this formula, one built by analogy with a form of Tl₃YBr₆, in space group P2_1/c, lies 37 meV per atom below the crystal. That structure has a formation energy of −1.418 eV per atom and 34.6 Å³ per atom, and is listed with 20 atoms in its primitive cell. On its own mesh of k-points, that structure's gap is 3.0 eV in r²SCAN+rVV10 (a full calculation may find another magnetic order, and a gap that differs by about 1 eV).", "The magnetic order is undecided, since the lowest states are too close to rank with confidence. The spins lie 7.4 Å or more apart and hardly couple, so they would be paramagnetic at all but the lowest temperatures.", "The band gap runs from the top of the valence bands at the zone-boundary point k = (0, 1, 0) in the majority spin to the bottom of the conduction bands at Γ in the other. The least direct gap within one spin lies at the zone-boundary point k = (0, 1, 0). Here k is in the reciprocal axes of the conventional cell."], "on_the_method": {"known_error": "On compounds with a large volume per atom in our tests, it missed measured formation enthalpies by 0.06 eV per atom and volumes by 1.7% on average. Its competing phases and elements may have used any of our builds. Put on one zero, their energies agreed within 0.13 meV per atom in nine of ten, but about one magnetic run in fifty ended in another state."}}, "run_times": {"relaxation_and_ground_state": ["Our DFT code, r²SCAN+rVV10 single point, 16 runs (spin-polarised): from 10 s (10 atoms, 3×3×3 k-mesh, light settings) to 42 s (20 atoms, 20 k-points, light settings) on 4 vCPUs, summing to 6.9 min.", "Our DFT code, r²SCAN+rVV10 relaxation, 3 runs (10 atoms, spin-polarised): from 14 s (3×3×3 k-mesh, 2 steps) to 93 s (3×3×3 k-mesh, 8 steps) on 4 vCPUs, summing to 2.4 min.", "Our DFT code, r²SCAN+rVV10 relaxation, 2 runs (spin-polarised, 2 steps): 21 s (10 atoms, 5×5×5 k-mesh) and 27 s (20 atoms, 60 k-points) on 16 vCPUs (AMD EPYC).", "Our DFT code, r²SCAN+rVV10 single point with band energies, 2 runs (10 atoms, spin-polarised): 31 s (3×3×3 k-mesh, bands at 14 k-points) and 91 s (120 k-points, bands at 80 k-points) on 4 vCPUs.", "Our DFT code, r²SCAN+rVV10 single point with band energies (10 atoms, 120 k-points, bands at 48 k-points, spin-polarised): 63 s on 16 vCPUs (Intel Xeon).", "Our DFT code, r²SCAN+rVV10+SOC single point with band energies (10 atoms, 3×3×3 k-mesh, bands at 14 k-points): 77 s on 4 vCPUs (Intel Xeon 6975P-C).", "Our DFT code, r²SCAN+rVV10+SOC single point with band energies (10 atoms, 3×3×3 k-mesh, with a search for the band edges over many further k-points): 22 s on 16 vCPUs (AMD EPYC).", "Together these used 86 vCPU-minutes."]}}